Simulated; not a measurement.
{"formula": "Cu2PdBr8", "space_group": "C2/m", "property": "band gap", "method": {"name": "HSE06, without phonons or spin–orbit coupling, but for the values that name the coupling", "program": "dft", "known_error": "In our tests on nine compounds of Pd, Pt or Ir without moments, none an oxide, fluoride or chloride, HSE06 missed the measured gap by 0.3 eV on average, either way."}, "notes": ["HSE06's band edges were sought on its k-mesh, at points where the ground state's bands lie at or near their edges, and where its own levels pointed to a narrower gap. So a place that symmetry doesn't fix is usually taken from those bands, and is only rough.", "The change that spin–orbit coupling makes to the gap is from HSE06 made self-consistent with it.", "Coordinates of k are in the reciprocal axes of the conventional cell.", "The remaining notes are on the crystal's structure and ground state.", "r²SCAN binds monovalent Cu in halides too weakly against divalent Cu and the metal, by 0.3 to 0.5 eV for each Cu atom in our tests against measurement. So it makes the real CuCl, CuBr and CuI unstable, and halides with less Cu too stable."], "caution": "The crystal's structure or ground state is in some doubt; see the notes after the results.", "structure": {"cell": {"a": 10.475, "b": 9.998, "c": 6.254, "beta": 105.57}, "sites": [["Cu", "4i", 0.1925, 0, 0.6392], ["Pd", "2a", 0, 0, 0], ["Br", "4i", 0.2245, 0, 0.2859], ["Br", "4i", 0.4244, 0, 0.8026], ["Br", "8j", 0.0882, 0.1763, 0.7954]], "relaxed_in": "r²SCAN+rVV10", "starting_structure": "a calculated one from the Alexandria database"}, "values": {"band_gap_eV": 0.56, "gap_type": "indirect", "valence_top_at": "Γ", "conduction_bottom_at": "near k = (1.1, 0.01, −0.31)", "least_direct_gap_eV": 0.76, "least_direct_gap_at": "near k = (1, 0.07, −0.25)", "band_gap_with_spin_orbit_eV": 0.55, "conduction_bottom_with_spin_orbit_at": "near k = (0.84, 0.01, 0.33)", "least_direct_gap_with_spin_orbit_eV": 0.74}, "ground_state": {"method": "r²SCAN+rVV10", "program": "dft", "energy_above_hull_meV_per_atom": 104, "band_gap_eV": 0.0, "magnetic_order": "none"}, "notes_on_the_results": {"notes": ["The structure was relaxed as a metal's, since r²SCAN+rVV10 leaves it no gap.", "The remaining notes are on the crystal's structure and ground state.", "By the formula's charges, there are holes on its Cu or its anions, which r²SCAN+rVV10 may spread too far. So the real crystal may have moments or a gap, as most other salts with such holes do in our calculations."]}, "run_times": {"this_property": ["HSE06 single point with band energies, 10 runs (11 atoms): from 15 s (12 k-points, bands at 10 k-points) to 34 s (60 k-points, bands at 16 k-points) on 16 vCPUs, summing to 4.0 min.", "HSE06 single point, 3 runs (11 atoms): from 13 s (12 k-points) to 21 s (60 k-points) on 16 vCPUs (Intel Xeon), summing to 49 s.", "r²SCAN+SOC single point with band energies (11 atoms, 96 k-points, with a search for the band edges over many further k-points): 20 s on 16 vCPUs (Intel Xeon).", "HSE06+SOC single point with band energies, 2 runs (11 atoms, 30 k-points): 2.1 min (bands at 3 k-points) and 3.3 min (bands at 18 k-points) on 32 vCPUs (Intel Xeon).", "r²SCAN single point (11 atoms, 36 k-points): 10 s on 4 vCPUs (Intel Xeon).", "r²SCAN single point (11 atoms, 288 k-points): 6 s on 16 vCPUs (AMD EPYC).", "r²SCAN single point with band energies (11 atoms, 160 k-points, bands at 222 k-points): 16 s on 16 vCPUs (Intel Xeon).", "Together these used 4.4 vCPU-hours."]}}